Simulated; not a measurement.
{"formula": "NaVO2F2", "space_group": "P2_1", "property": "effective masses", "method": {"name": "r²SCAN without spin–orbit coupling or phonons, as the bare bands' conductivity masses, averaged over each edge's carriers at 300 K", "program": "The DFT code and BoltzTraP2 26.3.1"}, "notes": ["A carrier's mass is the harmonic mean over directions.", "The distance to the next band is the least at one k-point, among the states within 0.1 eV of the edge.", "Values are capped at 50 mₑ. A heavier mass is only rough, and the interpolation's noise can make it far too light.", "Coordinates of k are in the reciprocal axes of the conventional cell.", "The remaining notes are on the crystal's structure and ground state.", "In a chromate or an alkali metal's vanadate, the gap in r²SCAN can be too wide, as four were by 15 to 23% in our tests."], "caution": "Some of these results are doubtful; see the notes after them.", "values": {"electron_mass_mₑ": 3.2, "electron_masses_by_direction_mₑ": {"along b": 1.1, "at 6° from a": "over 50", "at 6° from the normal to the ab plane": "over 50"}, "electron_density_of_states_mass_mₑ": 12, "effective_density_of_conduction_states_at_300_K_per_cm3": 1e+21, "conduction_bottom_at": "zone-boundary point k = (0.5, 0, 0)", "distance_to_the_next_conduction_band_eV": 0.0, "hole_mass_mₑ": 2.2, "hole_masses_by_direction_mₑ": {"along b": 0.79, "at 5° from [101]": 12, "at 12° from [10−1]": "over 50"}, "hole_density_of_states_mass_mₑ": 8.8, "effective_density_of_valence_states_at_300_K_per_cm3": 6.5e+20, "valence_top_at": "near k = (0, 0.32, 0.5)", "distance_to_the_next_valence_band_eV": 0.39}, "structure": {"cell": {"a": 6.38, "b": 3.532, "c": 7.151, "beta": 109.55}, "sites": [["Na", "2a", 0.1294, 0, 0.2143], ["V", "2a", 0.3638, 0.0394, 0.7854], ["O", "2a", 0.2162, 0.0427, 0.5582], ["O", "2a", 0.4065, 0.5116, 0.8598], ["F", "2a", 0.1237, 0.9988, 0.8873], ["F", "2a", 0.3587, 0.4985, 0.2423]], "relaxed_in": "r²SCAN", "starting_structure": "a measured one from the Crystallography Open Database"}, "ground_state": {"method": "r²SCAN", "program": "dft", "energy_above_hull_meV_per_atom": 0, "magnetic_order": "none"}, "notes_on_the_results": {"notes": ["Electrons, whose edge lies at the zone-boundary point k = (0.5, 0, 0): 1.07 mₑ along b, 78 at 6° from a and 520 at 6° from the normal to the ab plane, with a harmonic mean of 3.15. Their density-of-states mass, with all bands and valleys, is 12.1 mₑ. At the edge's own wavevector, the next band lies 0.02 eV higher. Among the states within 0.1 eV of the edge, that vertical distance falls to zero.", "Holes, whose edge lies at a point near k = (0, 0.32, 0.5): 0.79 mₑ along b, 11.8 at 5° from [101] and 110 at 12° from [10−1], with a harmonic mean of 2.20. Their density-of-states mass, with all bands and valleys, is 8.79 mₑ. At the edge's own wavevector, the next band lies 0.58 eV lower. Among the states within 0.1 eV of the edge, that vertical distance falls to about 0.39 eV."], "on_the_method": {"known_error": "We have no test on bands as narrow as its electrons', whose masses depend strongly on the functional, and whose real carriers often hop as small polarons, while in our tests the holes' masses of nine semiconductors were 13% off HSE06's."}}, "run_times": {"this_property": ["r²SCAN single point with band energies, 2 runs (12 atoms, 60 k-points): 6 s (bands at 2 k-points) and 14 s (bands at 104 k-points) on 4 vCPUs (AMD EPYC).", "r²SCAN single point with band energies, 4 runs (12 atoms, 60 k-points): from 10 s (bands at 271 k-points) to 16 s (bands at 295 k-points) on 16 vCPUs (AMD EPYC), summing to 52 s.", "BoltzTraP2, band interpolation and Boltzmann transport (12 atoms, 4 bands, 630 irreducible k-points): 7 s on 4 vCPUs (AMD EPYC).", "Together these used 16 vCPU-minutes."]}}